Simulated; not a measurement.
{"formula": "Cs2NpO2F4", "space_group": "C2/m", "property": "electric field gradients and quadrupole couplings", "method": {"name": "r²SCAN+U (U = 1 eV on Np)", "program": "dft", "known_error": "In our tests on 74 crystals, none a known magnet or with a U, 83 quadrupole couplings lay typically 10% from the measured ones, but small ones can be far off, and in four salts with nearly degenerate d orbitals Fe's Mössbauer splittings were mostly 1.6 to 3 times too large."}, "notes": ["The gradients are for atoms at rest. Vzz is the tensor's principal value of largest size. A coupling is the size of eQVzz/h, for the isotope's tabulated quadrupole moment Q (Stone, IAEA, INDC(NDS)-0833, 2021).", "Spin–orbit coupling is left out, which can move the gradients at and beside Np. In our tests it moved some heavy elements' by next to nothing, and Bi's in Bi₂Se₃ by over half.", "The gradients are those of the magnetic state, whose order, uneven filling of the orbitals or slight distortion can give a site a gradient or an asymmetry that the structure's symmetry forbids. Where it makes a site's atoms differ, the largest is given. An NQR line leaves out the hyperfine field of that order, which would split it.", "The remaining notes are on the crystal's structure and ground state.", "The ground state's moments on neptunium are the spins alone, without the orbital moments that spin–orbit coupling brings. The real moments on neptunium, and their order, may be quite different, or they may vanish.", "With spin–orbit coupling a gap in r²SCAN+U is usually too narrow, so it needn't be nearer the real one than the gap without.", "r²SCAN+U can choose the wrong magnetic order, or give one to a crystal that really has none."], "caution": "Some of these results are doubtful; see the notes after them.", "structure": {"cell": {"a": 11.011, "b": 6.65, "c": 4.992, "beta": 91.56}, "sites": [["Cs", "4i", 0.337, 0, 0.6979], ["Np", "2a", 0, 0, 0], ["O", "4i", 0.1299, 0, 0.223], ["F", "8j", 0.0866, 0.2422, 0.7779]], "relaxed_in": "r²SCAN+U (U = 1 eV on Np)", "starting_structure": "a calculated one from the Alexandria database"}, "values": {"sites": {"Cs": {"Vzz_1e21_V_per_m2": -2.0, "asymmetry": 0.7, "isotope": "133Cs", "quadrupole_coupling_size_MHz": 0.166, "highest_NQR_line_MHz": 0.034}, "Np": {"Vzz_1e21_V_per_m2": null}, "O": {"Vzz_1e21_V_per_m2": 3.18, "asymmetry": 0.02, "Vzz_axis": "towards a neighbouring Np", "isotope": "17O", "quadrupole_coupling_size_MHz": 1.97, "highest_NQR_line_MHz": 0.591}, "F": {"Vzz_1e21_V_per_m2": 3.96, "asymmetry": 0.99}}}, "ground_state": {"method": "r²SCAN+U", "program": "dft", "energy_above_hull_meV_per_atom": 0, "magnetic_order": "ferromagnetic", "kind_of_order_is_decided_in_this_method": false}, "notes_on_the_results": {"notes": ["In 10²¹ V/m², Vzz comes out as +101 (asymmetry 0.37) at Np. That isn't given as a value, since the f shell may be partly filled, and this calculation can't be relied on for which of its orbitals are filled.", "By Löwdin's projections, O's p orbital along the axis of Vzz holds 1.43 electrons, and the two across it 1.54 each on average. These counts move charge from anions to cations, so they compare only between sites with like neighbours, and to about 0.03 electron. In our tests an imbalance of under 0.2 electron followed the gradient poorly.", "Where the asymmetry is near 1, Vzz's sign and axis say little.", "The remaining notes are on the crystal's structure and ground state.", "The magnetic order is undecided, since the lowest states are too close to rank with confidence.", "The electrons with a U may settle in several states, and this is the lowest that a search found in this cell."]}, "run_times": {"this_property": ["r²SCAN+U single point with electric field gradients (9 atoms, 240 k-points, spin-polarised): 12 s on 16 vCPUs (AMD EPYC).", "r²SCAN+U single point (9 atoms, 240 k-points, spin-polarised): 64 s on 16 vCPUs (Intel Xeon).", "Together these used 20 vCPU-minutes."]}}